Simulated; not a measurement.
{"series": "The ions of RhH₂₋ₙClₙ, in the gas", "what_changes": "the number of H ligands that Cl replaces, n", "about": "These values are gathered from the members' own records, and the series may have further members that aren't given here. A pair of members is compared in the methods that have both. The methods disagree on it if two put it in opposite orders, each by more than any stated margin, and it's otherwise too close to tell if one is within that margin. Signs are counted likewise. A percentage is null where the mean size is within the margin. Agreement between methods doesn't show that they're right.", "quantities": [{"quantity": "the vertical ionisation energy, in eV", "methods_and_checks": ["Single points in PySCF, in a triple-zeta basis with diffuse functions (quadruple zeta for CCSD(T)), on ωB97X-D3(BJ) structures, with a shared spin–orbit shift and, unless the value is vertical, zero-point energy. A member may never have been made. The check that follows covers only the members that are marked as within it. On 24 measured vertical ionisation energies of transition metals' compounds (d⁰ and d¹⁰ halides and oxides, metallocenes and two carbonyls), ωB97M-V is off by a mean of 0.22 eV (2.3%), which passes the limit of 5% that was set beforehand, as do its trends."], "members": [{"member": "RhHCl", "ωB97M-V": 9.41, "PBE0-D3(BJ)": 9.27, "r²SCAN-D4": 9.15, "B2GP-PLYP-D3(BJ)": 9.39, "CCSD(T)": 9.33}, {"member": "RhCl2", "ωB97M-V": 10.41, "PBE0-D3(BJ)": 10.0, "r²SCAN-D4": 9.66, "B2GP-PLYP-D3(BJ)": 9.89, "CCSD(T)": 10.14}], "agreement": {"margin": 0.05, "all methods": {"on_each_member's_sign": {"agree": 2, "disagree": 0}, "on_each_pair's_order": {"agree": 1, "disagree": 0}}, "PBE0-D3(BJ) against ωB97M-V": {"on_each_member's_sign": {"agree": 2, "disagree": 0}, "on_each_pair's_order": {"agree": 1, "disagree": 0}, "mean_difference": -0.275, "mean_absolute_difference_as_percent_of_the_mean_size": 2.8, "mean_absolute_difference_in_changes_between_members_as_percent_of_their_mean_size": 27.0}, "r²SCAN-D4 against ωB97M-V": {"on_each_member's_sign": {"agree": 2, "disagree": 0}, "on_each_pair's_order": {"agree": 1, "disagree": 0}, "mean_difference": -0.505, "mean_absolute_difference_as_percent_of_the_mean_size": 5.1, "mean_absolute_difference_in_changes_between_members_as_percent_of_their_mean_size": 49.0}, "B2GP-PLYP-D3(BJ) against ωB97M-V": {"on_each_member's_sign": {"agree": 2, "disagree": 0}, "on_each_pair's_order": {"agree": 1, "disagree": 0}, "mean_difference": -0.27, "mean_absolute_difference_as_percent_of_the_mean_size": 2.7, "mean_absolute_difference_in_changes_between_members_as_percent_of_their_mean_size": 50.0}, "CCSD(T) against ωB97M-V": {"on_each_member's_sign": {"agree": 2, "disagree": 0}, "on_each_pair's_order": {"agree": 1, "disagree": 0}, "mean_difference": -0.175, "mean_absolute_difference_as_percent_of_the_mean_size": 1.8, "mean_absolute_difference_in_changes_between_members_as_percent_of_their_mean_size": 19.0}}}, {"quantity": "the adiabatic ionisation energy, in eV", "methods_and_checks": ["Single points in PySCF, in a triple-zeta basis with diffuse functions (quadruple zeta for CCSD(T)), on ωB97X-D3(BJ) structures, with a shared spin–orbit shift and, unless the value is vertical, zero-point energy. A member may never have been made. Each ion has the lowest form that any start reached. Other isomers weren't searched for, and may lie lower. The check that follows covers only the members that are marked as within it. On 23 measured adiabatic ionisation energies of transition metals' compounds (small oxides, carbonyls, Cp compounds and three monofluorides), ωB97M-V is off by a mean of 0.22 eV (2.9%), which passes the limit of 5% that was set beforehand, as do its trends."], "members": [{"member": "RhHCl", "note": "RhHCl⁺ has 1 stretched or broken Rh–H bond (3.03 Å) and 1 new Cl–H contact at a bonding distance (1.29 Å). So this value isn't comparable with an intact ion's.", "ωB97M-V": 7.86, "PBE0-D3(BJ)": 8.02, "r²SCAN-D4": 8.33, "B2GP-PLYP-D3(BJ)": 7.96, "CCSD(T)": 8.08}, {"member": "RhCl2", "note": "The methods disagree on the spin of RhCl2⁺: the triplet is lower in ωB97M-V, by up to 0.05 eV. The relaxed RhCl2⁺ is taken as the quintet in every method.", "ωB97M-V": 10.34, "PBE0-D3(BJ)": 10.0, "r²SCAN-D4": 9.68, "B2GP-PLYP-D3(BJ)": 9.91, "CCSD(T)": 10.12}], "agreement": {"margin": 0.05, "all methods": {"on_each_member's_sign": {"agree": 2, "disagree": 0}, "on_each_pair's_order": {"agree": 1, "disagree": 0}}, "PBE0-D3(BJ) against ωB97M-V": {"on_each_member's_sign": {"agree": 2, "disagree": 0}, "on_each_pair's_order": {"agree": 1, "disagree": 0}, "mean_difference": -0.09, "mean_absolute_difference_as_percent_of_the_mean_size": 2.7, "mean_absolute_difference_in_changes_between_members_as_percent_of_their_mean_size": 20.2}, "r²SCAN-D4 against ωB97M-V": {"on_each_member's_sign": {"agree": 2, "disagree": 0}, "on_each_pair's_order": {"agree": 1, "disagree": 0}, "mean_difference": -0.095, "mean_absolute_difference_as_percent_of_the_mean_size": 6.2, "mean_absolute_difference_in_changes_between_members_as_percent_of_their_mean_size": 45.6}, "B2GP-PLYP-D3(BJ) against ωB97M-V": {"on_each_member's_sign": {"agree": 2, "disagree": 0}, "on_each_pair's_order": {"agree": 1, "disagree": 0}, "mean_difference": -0.165, "mean_absolute_difference_as_percent_of_the_mean_size": 2.9, "mean_absolute_difference_in_changes_between_members_as_percent_of_their_mean_size": 21.4}, "CCSD(T) against ωB97M-V": {"on_each_member's_sign": {"agree": 2, "disagree": 0}, "on_each_pair's_order": {"agree": 1, "disagree": 0}, "mean_difference": 0.0, "mean_absolute_difference_as_percent_of_the_mean_size": 2.4, "mean_absolute_difference_in_changes_between_members_as_percent_of_their_mean_size": 17.7}}}, {"quantity": "the adiabatic electron affinity, in eV", "methods_and_checks": ["Single points in PySCF, in a triple-zeta basis with diffuse functions (quadruple zeta for CCSD(T)), on ωB97X-D3(BJ) structures, with a shared spin–orbit shift and, unless the value is vertical, zero-point energy. A member may never have been made. Each ion has the lowest form that any start reached. Other isomers weren't searched for, and may lie lower. The check that follows covers only the members that are marked as within it. On 36 measured adiabatic electron affinities of transition metals' compounds (mostly oxides and carbonyls, with only two halides), ωB97M-V is off by a mean of 0.20 eV (9.8%), which passes the limit of 12% that was set beforehand, as do its trends."], "members": [{"member": "RhHCl", "ωB97M-V": 2.21, "PBE0-D3(BJ)": 2.18, "r²SCAN-D4": 2.15, "B2GP-PLYP-D3(BJ)": 2.19, "CCSD(T)": 2.2}, {"member": "RhCl2", "ωB97M-V": 3.38, "PBE0-D3(BJ)": 3.18, "r²SCAN-D4": 3.18, "B2GP-PLYP-D3(BJ)": 3.46, "CCSD(T)": 3.38}], "agreement": {"margin": 0.05, "all methods": {"on_each_member's_sign": {"agree": 2, "disagree": 0}, "on_each_pair's_order": {"agree": 1, "disagree": 0}}, "PBE0-D3(BJ) against ωB97M-V": {"on_each_member's_sign": {"agree": 2, "disagree": 0}, "on_each_pair's_order": {"agree": 1, "disagree": 0}, "mean_difference": -0.115, "mean_absolute_difference_as_percent_of_the_mean_size": 4.1, "mean_absolute_difference_in_changes_between_members_as_percent_of_their_mean_size": 14.5}, "r²SCAN-D4 against ωB97M-V": {"on_each_member's_sign": {"agree": 2, "disagree": 0}, "on_each_pair's_order": {"agree": 1, "disagree": 0}, "mean_difference": -0.13, "mean_absolute_difference_as_percent_of_the_mean_size": 4.7, "mean_absolute_difference_in_changes_between_members_as_percent_of_their_mean_size": 12.0}, "B2GP-PLYP-D3(BJ) against ωB97M-V": {"on_each_member's_sign": {"agree": 2, "disagree": 0}, "on_each_pair's_order": {"agree": 1, "disagree": 0}, "mean_difference": 0.03, "mean_absolute_difference_as_percent_of_the_mean_size": 1.8, "mean_absolute_difference_in_changes_between_members_as_percent_of_their_mean_size": 8.5}, "CCSD(T) against ωB97M-V": {"on_each_member's_sign": {"agree": 2, "disagree": 0}, "on_each_pair's_order": {"agree": 1, "disagree": 0}, "mean_difference": -0.005, "mean_absolute_difference_as_percent_of_the_mean_size": 0.2, "mean_absolute_difference_in_changes_between_members_as_percent_of_their_mean_size": 0.9}}}, {"quantity": "the peak of the total cross section for ionisation by electrons, in Å²", "methods_and_checks": ["The binary-encounter-Bethe (BEB) model, on PySCF's Hartree–Fock orbitals with its threshold moved to DFT's ionisation energy, or on G₀W₀'s levels from ωB97X-D3(BJ). Both have core potentials beyond Ne. On 1 measured peak cross section of a transition metal's compound, BEB on Hartree–Fock's levels is off by 0.30 Å² (2.0%), but that is too few to judge."], "members": [{"member": "RhHCl", "BEB on Hartree–Fock's levels": 9.29, "BEB on G₀W₀'s levels": 10.7}, {"member": "RhCl2", "BEB on Hartree–Fock's levels": 11.0, "BEB on G₀W₀'s levels": 12.5}], "agreement": {"BEB on G₀W₀'s levels against BEB on Hartree–Fock's levels": {"on_each_member's_sign": {"agree": 2, "disagree": 0}, "on_each_pair's_order": {"agree": 1, "disagree": 0}, "mean_difference": 1.46, "mean_absolute_difference_as_percent_of_the_mean_size": 14.3, "mean_absolute_difference_in_changes_between_members_as_percent_of_their_mean_size": 5.3}}}, {"quantity": "the mean static electronic polarisability, in Å³", "methods_and_checks": ["ωB97M-V without its VV10 term, in PySCF, with all electrons in x2c-TZVPPall and diffuse functions. The polarisability is the electronic part alone, from the dipole in small static fields. The check that follows covers only the members that are marked as within it. On 16 measured polarisabilities (of hydrides, halides, three metallocenes and OsO4), ωB97M-V is off by a mean of 0.31 Å³ (3.6%), which passes the limit of 6% that was set beforehand, as do its trends."], "members": [{"member": "RhHCl", "ωB97M-V": 7.48}, {"member": "RhCl2", "ωB97M-V": 9.97}]}]}